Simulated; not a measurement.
{"formula": "Co4Ge5", "space_group": "P-4c2", "property": "magnetic ground state among collinear orders", "method": {"name": "r²SCAN", "program": "dft", "known_error": "On metals of V to Ni other than oxides and halides in our tests, it told rightly whether a magnet has a net moment or is an antiferromagnet in 82 of 96, made strong magnets' net moments 14% too large on average, and gave moments to 13 of 22 that have no magnetic order. Its competing phases and elements may have used any of our builds. Put on one zero, their energies agreed within 0.13 meV per atom in nine of ten, but about one magnetic run in fifty ended in another state."}, "notes": ["The moments are spins alone, and a site's is that within a sphere whose radius is about 0.4 of its atom's shortest bond.", "A label such as Co1 counts that element's sites, in the structure's order.", "The polarisation is averaged over about 0.1 eV, and is negative since it favours the spin of the negative moments.", "Moments that are too large can reverse the polarisation's sign, as they do in iron.", "r²SCAN puts the magnetic metals Cr, Fe and Co too low in energy beside many of their compounds, so one that has been made can seem unstable, most of all where that element is among its competing phases.", "In our tests r²SCAN made most magnetic metals' net moments too large, a few by over half. A weak moment can be several times too large, and even a large one may not be real."], "caution": "Some of these results are doubtful; see the notes after them.", "values": {"magnetic_order": "ferrimagnetic", "kind_of_order_is_decided_in_this_method": false, "net_moment_μB_per_formula_unit": 0.01, "magnetisation_T": 0.001, "site_moments_μB": {"Co1": 0.05, "Co2": 0.65, "Co3": 0.25, "Co4": -0.19, "Co5": -0.42}, "spin_polarisation_at_fermi_level_percent": -14, "list_of_orders": [{"order": "the ground state's order (spins opposed in all of the Co3–Co5 pairs at 2.74 Å and all of the Co2–Co5 pairs at 4.06 Å)", "energy_meV_per_magnetic_atom": 0}, {"order": "spins opposed in all of the Co2–Co5 pairs at 4.06 Å (0.2 μB on only 3/5 of the Co)", "energy_meV_per_magnetic_atom": 2.9}, {"order": "no moments", "energy_meV_per_magnetic_atom": 3.1}]}, "structure": {"cell": {"a": 5.311, "c": 17.513}, "sites": [["Co", "2a", 0, 0, 0.25], ["Co", "2c", 0, 0, 0], ["Co", "4h", 0.5, 0.5, 0.1373], ["Co", "4i", 0, 0.5, 0.0548], ["Co", "4i", 0, 0.5, 0.3243], ["Ge", "4e", 0.3182, 0.3182, 0.25], ["Ge", "8j", 0.1468, 0.2287, 0.6451], ["Ge", "8j", 0.2025, 0.3398, 0.4447]], "relaxed_in": "r²SCAN", "starting_structure": "a guess, made by putting other elements into another crystal's structure, and relaxing or resizing it with learned potentials"}, "ground_state": {"method": "r²SCAN", "program": "dft", "energy_above_hull_meV_per_atom": 73}, "notes_on_the_results": {"notes": ["Another order lies about as low in the rougher runs, and the net moment is small, so the kind of order isn't decided.", "By their coarse meshes of k-points, the list's energies can be several meV off.", "Spins are opposed in all of the Co2–Co5 pairs at 4.06 Å and in none of the Co5–Co5 pairs at 4.57 Å. DFT often gives a metal weak moments that the real one lacks, so this one's may not be real.", "This is the lowest state found from 79 collinear starts. The list's distances and energies, per magnetic atom, are from rougher runs with fewer k-points, on the structure relaxed from parallel spins. Some spins of a parallel start turned over by themselves, so there is no relaxed parallel state to compare with. The atoms that count as magnetic here are 3/8 of the Co."]}}